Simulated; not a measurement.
{"subject": "Segregation of As in place of Si to the metastable form of the coincidence interface of Si-terminated NiSi2(111) with O-terminated α-quartz SiO2(0001)", "series": ["Guests in place of Si at the metastable form of the coincidence interface of Si-terminated NiSi2(111) with O-terminated α-quartz SiO2(0001), in which the guest changes", "As in place of Si at the interfaces of NiSi2 (fluorite), in which the other material or the faces that meet changes"], "method": "Plane-wave PAW r²SCAN, at a cutoff of 540 eV, with no spin–orbit coupling, zero-point energy or entropy. The periodic cell has 179 sites and one guest for every 0.88 nm² of the interface, 10.1 Å from its images. Its size is fixed, and its second interface, whose atoms are held, is 16.7 Å away across the NiSi2. The learned potential PET-MAD proposed forms at the interface from 76 starts. r²SCAN relaxed 8 of those forms, mostly the likeliest to be lowest. The perfect crystal, in a cell of 96 sites, was searched likewise. Throughout, the perfect crystal included, the guest replaces one Si atom. It may prefer another sort of site, which isn't compared here. A guest beside a vacancy wasn't tried, and a large one may lie lower there. Nor was it tried on the sites of the SiO2 or inside that, where it may lie lower. Relaxations ran to 0.015 eV/Å, looser than the program's default, on 4 k-points with a Gaussian smearing of 0.25 eV. Each energy is a single point on 24 k-points, at a smearing of 0.15 eV, with a search for lower electronic states, extrapolated to no smearing. In those the program solves a few k-points and interpolates to the rest, which isn't its default, and the search's trials take a coarser mesh. The other cells' meshes are about as dense. The other methods are such single points on r²SCAN's lowest structures, scaled to their own volume of NiSi2: PBEsol (510 eV, lengths × 1.0007) and RPBE (510 eV, lengths × 1.0174). Neighbours are an element's atoms up to 1.25 times as far as its nearest. A segregation energy is a form's energy less that of the guest's lowest form in the perfect crystal, so a negative one means that the interface binds it. Whether the guest would dissolve or precipitate isn't tested.", "known_errors": "In our tests on 6 cases at interfaces, twice the area moved the lowest segregation energy by 0.04 eV on average (8% of the mean size, and at most 0.11 eV), and the change in the work of separation by 0.07 eV on average (8% of the mean size, and at most 0.18 eV). Harder searches on other potentials found a form over 0.05 eV lower, in the bulk or at the interface, in none of 20 random cases, and on the faces in 4 of 20. None of those tests had a compound wire or SiO2. ", "lab_check": "Too few measurements could be compared to pass or fail our segregation energies at interfaces. Against the only one, a loosely measured enthalpy at Al's interface with Al₂O₃, r²SCAN bound the guest too weakly, by 57% of the measured size.", "clean_interface": {"method": "r²SCAN", "surface_cells_of_wire_and_partner": [7, 4], "angle_between_their_shortest_lattice_vectors_deg": 19.1, "wire_strain_percent": 0, "partner_principal_strains_percent": [2.4, 2.4], "wire_thickness_A": 16.7, "partner_thickness_A": 10.9, "wire_atoms_in_a_full_layer": 21, "wire_atoms_added_at_the_interface": 6, "wires_outer_layers": [{"atoms": 27, "spacing_from_the_partners_first_layer_A": 3.19}], "pairs_across_the_interface": {"Ni-O": {"shortest_A": 3.21}, "Ni-Si": {"shortest_A": 3.96}, "Si-O": {"shortest_A": 1.61, "within_2.12_A": {"pairs_per_nm2": 9.1, "mean_A": 1.64}}, "Si-Si": {"shortest_A": 3.0}}, "a_layer_of_the_wire": "It has 3 planes, over which its values are means. The outermost plane is 1.78 Å from the partner's first layer.", "work_of_separation_J_m2": 5.47, "parted_face": "The faces keep the interface's own arrangement or number of atoms, so they aren't both perfect.", "work_of_adhesion_against_a_perfect_face_J_m2": 4.78, "work_of_parting_one_layer_within_the_wire_J_m2": 2.41, "bonds_that_the_partners_bare_face_formed_A": {"O-O": [1.45, 1.45]}, "partner": "Every layer of it has distorted, by 0.23 to 0.83 Å.", "found_by": "learned potentials' searches over translations and the number of the wire's formula units, with the lowest forms relaxed in r²SCAN. The orientation and termination were chosen, and the interface was kept sharp.", "antisites": "The clean interface already has Ni on a site of the crystal's Si (2.4 Å from the plane). Sites here are named by their atoms in the clean cell. So a guest or vacancy in such an atom's place is really on the other sublattice, and its binding includes that antisite's removal, while the other element in its place restores the crystal's order."}, "doubts": ["Some of these results are doubtful; see the notes after them."], "in_the_perfect_crystal": [{"form": "in place of Si", "r²SCAN": {"site_without_the_guest": {"neighbours": "4 Ni at a mean 2.33 Å and 6 Si at a mean 2.69 Å", "Voronoi_volume_A3": 14.0}, "guest_to_neighbours_A": {"Ni": [2.41, 2.41, 2.41, 2.41], "Si": [2.75, 2.75, 2.75, 2.75, 2.75, 2.75]}, "guest_Voronoi_volume_A3": 15.2, "largest_move_of_the_host_A": 0.08, "guest_Bader_charge_e": -0.15}}], "at_the_interface": [{"form": "in place of Si, 2.1 Å from the plane (the roomiest site)", "such_places_per_nm2": 1.14, "r²SCAN": {"site_without_the_guest": {"neighbours": "3 Ni at a mean 2.31 Å and 3 Si at a mean 2.60 Å", "Voronoi_volume_A3": 22.1}, "guest_to_neighbours_A": {"Ni": [2.38, 2.41, 2.45], "Si": [2.72, 2.74, 2.8]}, "guest_Voronoi_volume_A3": 23.4, "largest_move_of_the_host_A": 0.04, "guest_Bader_charge_e": -0.15, "segregation_energy_eV": -1.33}}, {"form": "in place of Si, 0.7 Å from the plane", "such_places_per_nm2": 1.14, "r²SCAN": {"site_without_the_guest": {"neighbours": "4 Si at a mean 2.40 Å, 1 Ni at a mean 2.40 Å and 7 O at a mean 3.43 Å", "Voronoi_volume_A3": 17.0}, "guest_to_neighbours_A": {"Si": [2.44, 2.45, 2.47, 2.56], "Ni": [2.44], "O": [3.06, 3.16, 3.3, 3.46, 3.48, 3.59, 3.71]}, "guest_Voronoi_volume_A3": 18.0, "largest_move_of_the_host_A": 0.14, "guest_Bader_charge_e": -0.86, "segregation_energy_eV": -1.05}}, {"form": "in place of Si, 2.2 Å from the plane", "such_places_per_nm2": 1.14, "r²SCAN": {"site_without_the_guest": {"neighbours": "3 Ni at a mean 2.30 Å and 4 Si at a mean 2.58 Å", "Voronoi_volume_A3": 16.5}, "guest_to_neighbours_A": {"Ni": [2.35, 2.35, 2.42], "Si": [2.42, 2.77, 2.81, 2.9], "O": [3.19, 3.6, 3.74]}, "guest_Voronoi_volume_A3": 17.6, "largest_move_of_the_host_A": 0.12, "guest_Bader_charge_e": -0.28, "segregation_energy_eV": -0.87}}, {"form": "in place of Si, 2.1 Å from the plane", "such_places_per_nm2": 1.14, "r²SCAN": {"site_without_the_guest": {"neighbours": "3 Ni at a mean 2.35 Å, 4 Si at a mean 2.58 Å and 2 O at a mean 3.41 Å", "Voronoi_volume_A3": 18.1}, "guest_to_neighbours_A": {"Ni": [2.36, 2.42, 2.43], "Si": [2.39, 2.73, 2.8, 2.93], "O": [3.13, 3.52]}, "guest_Voronoi_volume_A3": 19.7, "largest_move_of_the_host_A": 0.16, "guest_Bader_charge_e": -0.45, "segregation_energy_eV": -0.84}}, {"form": "in place of Si, 2.1 Å from the plane", "such_places_per_nm2": 1.14, "r²SCAN": {"site_without_the_guest": {"neighbours": "3 Ni at a mean 2.35 Å and 4 Si at a mean 2.57 Å", "Voronoi_volume_A3": 17.1}, "guest_to_neighbours_A": {"Ni": [2.34, 2.39, 2.44], "Si": [2.39, 2.61, 2.79, 2.97], "O": [3.12, 3.59]}, "guest_Voronoi_volume_A3": 18.5, "largest_move_of_the_host_A": 0.15, "guest_Bader_charge_e": -0.48, "segregation_energy_eV": -0.81}}, {"form": "in place of Si, 2.1 Å from the plane", "such_places_per_nm2": 1.14, "r²SCAN": {"site_without_the_guest": {"neighbours": "4 Ni at a mean 2.29 Å and 4 Si at a mean 2.74 Å", "Voronoi_volume_A3": 16.0}, "guest_to_neighbours_A": {"Ni": [2.35, 2.35, 2.39, 2.45], "Si": [2.71, 2.76, 2.95, 2.97], "O": [3.17, 3.28]}, "guest_Voronoi_volume_A3": 17.5, "largest_move_of_the_host_A": 0.11, "guest_Bader_charge_e": -0.11, "segregation_energy_eV": -0.66}}], "lowest_form": {"segregation_energy_eV": {"r²SCAN": -1.33, "PBEsol": -1.1, "RPBE": -1.03}, "agreement": "The methods agree on the sign. In r²SCAN, PBEsol and RPBE the interface binds the guest. They span 0.30 eV, or 23% of the largest."}, "cohesion": {"method": "The cell is parted between its two materials by 13 Å of vacuum, with a dipole correction, and relaxed. The change in the work of separation is the guest's energy on the faces less that in its lowest form at the interface (Rice and Wang's measure), so a positive one strengthens it and a negative one embrittles it. This is ideal brittle parting, with no plasticity, and it matters only as far as the guest gathers there. r²SCAN relaxed 12 of the potential's forms on the faces. The two materials stay joined at the cell's second interface.", "lab_check": "This sort missed its lab check, of the sign of a guest's effect on adhesion. With the guest in the lowest form that counted on either face, r²SCAN (in some cases r²SCAN+rVV10) had the right sign in 12 of 13 cases where it lowers a measured adhesion, and in 6 of 11 where it raises one (3 of 11 before we found values on oxides' faces unsound, and stopped counting them). With the guest kept on the wire's face those were 9 of 13 and 9 of 11. Most of the measurements are loose, and a bare face can be far more reactive than a real one.", "doubts": ["The bare oxygen-rich face is far more reactive than a real one, and the lowest way of pairing its oxygens wasn't searched for.", "Some of these results are doubtful; see the notes after them."], "with_the_guest_on_the_face_of_the_wire": {"form": "in place of Si, 0.1 Å beneath the outermost plane of the face of NiSi2", "r²SCAN": {"site_without_the_guest": {"neighbours": "2 Ni at a mean 2.33 Å and 3 Si at a mean 2.68 Å"}, "guest_to_neighbours_A": {"Ni": [2.41, 2.48], "Si": [2.5, 2.52]}, "largest_move_of_the_host_A": 0.11, "guest_Bader_charge_e": -0.27, "change_in_work_function_eV": -0.07, "segregation_energy_eV": -1.93}, "change_in_work_of_separation_eV_per_guest": {"r²SCAN": -0.6, "PBEsol": -0.55, "RPBE": -0.6}, "at_this_coverage": {"r²SCAN": {"J_m2": -0.11, "percent_of_the_clean_work": -2.0}}, "agreement": "The methods agree on the sign. In r²SCAN, PBEsol and RPBE it lowers the work of this parting, which may not be the easiest. They span 0.05 eV, or 8% of the largest."}, "with_the_guest_on_the_face_of_the_other_material": "No value is given. That parting may be the easier one.", "notes_on_the_results": {"doubts": ["Relaxed again without the guest, the host of the form on the NiSi2 ends in another form, 0.92 eV below the clean parted cell in r²SCAN. The guest's energies there count from that host. If it takes that form only once the guest has gone, they're too high by as much.", "In r²SCAN, PBEsol and RPBE, on the faces, the cell without the guest is magnetic, and the guest can change its moments.", "The clean NiSi2 parts more easily within itself, so this isn't where the joint would break, and its own atoms may also gain by staying on the other face.", "So its faces are metastable, and the value of a guest that disturbs them is unsure by up to about 1.2 eV."]}}, "structure": {"about": "The lowest form at the interface, relaxed in r²SCAN, in Å, from the guest outwards. The interface is normal to z.", "cell": [[9.52, 3.298, 0.0], [-7.616, 6.596, 0.0], [-0.165, -0.34, 27.524]], "atoms": "As 0.00 0.00 0.00; Ni 1.95 0.92 -1.00; Ni -1.85 1.11 -1.07; Ni -0.01 -2.25 -0.99; Si 0.12 2.20 -1.58; Si -1.87 -1.08 -1.68; Si 1.88 -1.18 -1.70; O -1.29 -1.74 2.59; O -2.44 0.72 2.64; Si -0.29 -2.95 2.19; Si 1.91 -3.29 -0.15; Si -1.91 3.28 -0.30; Ni 1.84 3.30 -0.50; Si -2.01 -3.26 -0.25; Si -3.84 0.13 -0.18; Si 1.91 1.05 -3.25; Si 3.91 0.00 -0.20; Si -0.01 -2.23 -3.25; Si -1.89 1.08 -3.30; Si -2.03 -0.59 3.50; Si 1.40 3.51 1.64; O 2.32 2.52 2.58; O -0.02 3.55 2.50; Ni -0.17 -4.32 0.57; O 0.99 -2.85 3.17; Si -3.76 1.34 1.87; Ni -3.78 -2.08 -0.97; O 1.39 0.67 4.27; Ni 3.80 -2.24 -1.09; Ni 0.02 2.17 -4.05; Si 3.73 2.26 -1.47; Ni -0.14 4.50 -1.05; Ni -1.89 -1.12 -4.08; O 3.54 0.14 3.00; Ni 1.88 -1.15 -4.09; Si -3.77 2.16 -1.76; Si 2.71 1.36 3.65; Si -0.06 -4.46 -1.78; O -1.07 -0.14 4.70; Si 0.00 -0.02 -4.83; Si 4.41 -0.78 2.00; Si 3.90 -2.94 1.20; Si 0.35 0.17 5.39; Si -3.81 -2.17 -3.23; O -3.40 -1.20 4.10; Si -0.02 4.38 -3.29; Si 3.79 -2.23 -3.33; Si 1.97 -3.96 3.88; Ni -5.69 1.22 -1.08; Ni 3.80 2.18 -4.01; Si 5.65 -1.02 -1.70; O -5.00 1.46 2.96; Ni -3.81 2.17 -4.11; Ni -0.04 -4.40 -4.13; O -1.80 3.65 4.46; Si 1.91 3.27 -4.79; Si 3.78 0.00 -4.80; Si -1.90 3.28 -4.80; Si -3.81 -0.04 -4.81; Si -1.93 -3.30 -4.84; Si 1.89 -3.34 -4.86; O 3.16 -3.06 4.49; O 0.84 -1.19 6.15; O 3.60 2.00 4.84; O 5.90 -0.95 2.68; O 0.14 1.35 6.46; Si -5.74 1.10 -3.30; Si 0.01 2.17 -6.37; Si -1.91 -1.12 -6.39; Si 1.89 -1.14 -6.40; Si -4.41 -1.08 5.36; Ni 5.68 -1.09 -4.07; Ni -0.01 -0.03 -7.18; Si -0.48 -4.69 5.54; O -0.58 -3.43 6.53; O 1.18 3.80 6.27; O -4.30 0.35 6.09; Si 0.09 -2.13 7.24; Si 4.48 -2.82 5.39; O 4.49 -1.33 6.00; Si 3.80 2.18 -6.35; Si 0.69 2.62 7.27; Si -3.81 2.18 -6.41; Si -0.02 -4.40 -6.42; O -3.21 2.69 6.58; O -3.97 -2.24 6.40; Si 6.79 -2.06 3.50; Ni -1.90 3.28 -7.12; Ni 1.91 3.28 -7.12; Ni 3.79 -0.01 -7.13; O -1.11 -1.29 7.89; Ni -3.82 -0.03 -7.15; Ni -1.93 -3.30 -7.18; Ni 1.90 -3.34 -7.20; Si 1.90 1.10 -7.92; Si -1.92 1.09 -7.92; Si -0.01 -2.23 -7.96; Si -3.89 1.39 7.26; O -6.60 1.88 4.93; Si 5.70 -1.10 -6.38; O 1.96 2.18 8.17; O -2.75 0.77 8.19; Si 5.00 -0.28 7.12; O -0.57 3.18 8.10; O 3.70 0.12 7.99; O 1.14 -2.60 8.37; Si 0.00 4.37 -7.91; Si 3.82 -2.21 -7.91; Si -3.84 -2.22 -7.94; O 7.91 -1.23 4.37; Si -1.87 -0.34 8.94; Si 2.86 1.09 8.96; Si -0.01 -0.03 -9.52; O -5.19 1.74 8.16; O -0.78 0.47 9.81; Si -5.72 1.06 -7.96; O 1.86 0.09 9.76; Si 1.69 -3.86 9.23; O 6.22 -0.90 7.98; Si -1.89 3.28 -9.47; Si 1.90 3.28 -9.47; Si 3.80 0.00 -9.48; Si -3.81 -0.02 -9.50; O -2.89 -1.28 9.77; Si -1.93 -3.30 -9.53; Si 1.91 -3.34 -9.53; Ni 1.89 1.11 -10.21; Ni -1.91 1.10 -10.22; Ni 0.00 -2.25 -10.29; Si 0.58 0.45 10.69; O 3.92 1.95 9.84; O 0.44 -4.54 10.00; O 4.96 -2.49 9.52; Ni 0.00 4.38 -10.19; Ni 3.84 -2.21 -10.20; Ni -3.85 -2.20 -10.24; Si 1.94 -1.09 -10.95; Si 6.44 -2.19 8.95; Si -1.93 -1.11 -11.02; O 2.73 -3.42 10.38; Si -0.01 2.20 -11.06; O 0.99 1.89 11.29; Si -4.21 -1.39 10.68; Ni -5.72 1.03 -10.28; Si -3.82 2.19 -10.99; O 0.30 -0.59 11.90; Si 4.09 -2.71 10.86; Si -0.01 -4.47 -11.07; Si 3.76 2.14 -11.20; Si -0.79 -4.78 11.02; O 3.66 -1.36 11.66; O -1.34 -3.49 11.85; O -2.59 2.95 11.81; O -4.16 -0.17 11.76; Si 5.73 -1.11 -11.07; O 5.37 0.49 11.46; O 7.47 -1.98 10.17; Si 1.85 1.05 -12.63; Si -0.06 -2.23 -12.67; Si -1.92 1.13 -12.69; O 1.59 4.10 12.25; Si 1.50 2.48 12.75; Ni 1.85 -1.15 -13.13; Si 0.00 4.39 -12.61; Si 4.40 -0.22 12.61; Si 3.85 -2.17 -12.63; Si -3.86 -2.17 -12.65; Ni -1.95 -1.06 -13.25; Si -0.17 -0.38 13.47; Ni -0.04 2.23 -13.31; Si -2.13 2.98 13.40; Ni -3.85 2.16 -13.20; Si -2.03 -3.50 13.37; Si -5.76 0.95 -12.71; Si -4.03 -0.33 13.40; Ni 0.00 -4.43 -13.30; Ni 3.69 2.03 -13.54; Si 1.78 -3.62 13.61; Ni 5.79 -1.05 -13.33"}, "notes_on_the_results": {"doubts": ["The clean interface is only metastable. "]}, "run_times": ["relaxations with the learned potential PET-MAD, which propose the guest's sites, 3 runs (96 to 179 atoms): 118 to 807 s each on 16 vCPUs (Intel Xeon).", "r²SCAN relaxation, 12 runs (96 to 179 atoms): 122 to 949 s each on 8 vCPUs (AMD EPYC, Intel Xeon).", "r²SCAN single point, with a search for lower electronic states, in the DFT code, 2 runs (96 atoms): 524 to 586 s each on 8 vCPUs (AMD EPYC, Intel Xeon).", "PBEsol stresses of the perfect crystal, for its lattice, in the DFT code (3 atoms): 6 s on 16 vCPUs (AMD EPYC).", "PBEsol single point, with a search for lower electronic states, in the DFT code, 2 runs (96 atoms): 288 to 294 s each on 8 vCPUs (Intel Xeon).", "RPBE stresses of the perfect crystal, for its lattice, in the DFT code (3 atoms): 6 s on 16 vCPUs (AMD EPYC).", "RPBE single point, with a search for lower electronic states, in the DFT code, 2 runs (96 atoms): 323 to 368 s each on 8 vCPUs (Intel Xeon).", "r²SCAN single point, with a search for lower electronic states, in the DFT code, 7 runs (179 atoms): 608 to 1,221 s each on 16 vCPUs (AMD EPYC, Intel Xeon).", "PBEsol single point, with a search for lower electronic states, in the DFT code, 2 runs (179 atoms): 597 to 1,736 s each on 16 vCPUs (Intel Xeon).", "RPBE single point, with a search for lower electronic states, in the DFT code, 2 runs (179 atoms): 380 to 441 s each on 16 vCPUs (AMD EPYC).", "r²SCAN relaxation, 10 runs (179 atoms): 547 to 2,197 s each on 16 vCPUs (AMD EPYC, Intel Xeon).", "r²SCAN single point, with a search for lower electronic states, in the DFT code, 5 runs (179 atoms): 121 to 140 s each on one H100.", "r²SCAN relaxation, 12 runs (179 atoms): 28 to 75 s each on one H100.", "PBEsol single point, with a search for lower electronic states, in the DFT code, 3 runs (179 atoms): 63 to 82 s each on one H100.", "RPBE single point, with a search for lower electronic states, in the DFT code, 3 runs (179 atoms): 78 to 82 s each on one H100.", "PBEsol single point, with a search for lower electronic states, in the DFT code (179 atoms): 77 s on one H200.", "RPBE single point, with a search for lower electronic states, in the DFT code (179 atoms): 77 s on one H200."]}